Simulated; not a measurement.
{"formula": "Ce3Al", "space_group": "P6_3/mmc", "property": "sound speeds, the Debye temperature, and rough estimates of the thermal conductivity", "method": {"name": "Christoffel's equation for sound, starting from the crystal as relaxed in r²SCAN+D4", "program": "dft", "run_in": "r²SCAN+D4", "by_quantity": ["Debye temperature, longitudinal speed of sound, transverse speed of sound: r²SCAN+D4, from the elastic constants"], "in_general": "The elastic constants, from strained cells in the ground state's own method, give the speeds and the Debye temperature. Cahill's model gives the conductivity of a glass, and Slack's formula a rough one for the crystal, with no scattering calculated and the anharmonicity guessed from Poisson's ratio. In our test on 51 measured crystals, with r²SCAN's elastic constants, Slack's was typically off by a factor of 2.6, either way. The ground state's own program gives the stresses. Our own scripts fit the elastic constants to them, and apply the published formulas."}, "caution": "Some of these results are doubtful; see the notes after them.", "values": {"longitudinal_sound_speed_of_a_polycrystal_in_km/s": 3.12, "shear_sound_speed_of_a_polycrystal_in_km/s": 1.8, "Debye_mean_of_the_sound_speeds_in_km/s": 1.97, "highest_sound_speed_in_any_direction_in_km/s": 3.44, "lowest_sound_speed_in_any_direction_in_km/s": 1.4, "acoustic_impedance_of_a_polycrystal_in_MRayl": 22.3, "Debye_temperature_from_the_elastic_constants_in_K": 197, "least_lattice_thermal_conductivity_at_300_K_by_Cahill's_model_in_W/(m_K)": 0.41, "lattice_thermal_conductivity_at_300_K_by_Slack's_formula_in_W/(m_K)": null}, "structure": {"cell": {"a": 6.733, "c": 5.304}, "sites": [["Ce", "6h", 0.8166, 0.6332, 0.25], ["Al", "2c", "1/3", "2/3", 0.25]], "relaxed_in": "r²SCAN+D4", "starting_structure": "a measured one from the Crystallography Open Database"}, "notes_on_the_results": {"notes": ["Sound, from the elastic constants by the DFT code's r²SCAN+D4: in a polycrystal 3.12 km/s lengthwise and 1.80 in shear, from a bulk modulus of 38.7 GPa, a shear modulus of 23.1 GPa and a density of 7.13 g/cm³. Its acoustic impedance is 22.3 MRayl.", "The three waves' speeds in km/s are 3.44, 2.11 and 1.40 along a; 3.31, 1.40 and 1.40 along c. Over all directions they range from 1.40 to 3.44.", "Debye temperature: 197 K, from a mean speed of 1.97 km/s, which is over the single crystal's directions and weights the slowest waves most.", "Cahill's model gives 0.41 W/(m K) at 300 K for the conductivity that its lattice would have as a glass, which is roughly the least that it could have.", "In r²SCAN+D4 it is a metal, whose electrons carry and scatter heat, so Slack's estimate is left out.", "A strain moves atoms by up to 0.08 Å, so a constant may depend on the strain's size.", "A scan of these strained cells with the program dftd4 found no sharp step in D4."]}, "run_times": {"this_calculation": ["r²SCAN+D4 relaxation in a fixed cell for the elastic constants, 5 runs (16 atoms, 700 k-points, spin-polarised): from 2.9 min (3 steps) to 45 min (9 steps) on 16 vCPUs, summing to 2.4 h.", "r²SCAN+D4 single point for the elastic constants (16 atoms, 700 k-points, spin-polarised): 60 s on 16 vCPUs (AMD EPYC).", "dftd4, D4 dispersion coefficients under strain (16 atoms): 1 s on 4 vCPUs (AMD EPYC).", "Together these used 39 vCPU-hours."]}}